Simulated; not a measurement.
{"formula": "AgCuAl2O4", "space_group": "P-6m2", "property": "point defect", "of": {"defect": "Cu vacancy"}, "method": {"name": "r²SCAN supercell at one k-point, searched from several starting structures in PBEsol, corrected for its size, and set against HSE06's band edges", "program": "VASP 6.6.1, with our DFT code for the band edges and the permittivity, and pydefect 0.10.1 for the correction", "known_error": "This sort of defect wasn't checked systematically, but donors' levels deeper than 0.1 eV were 0.4 eV from measured ones on average, and anion vacancies' 0.6 eV; formation energies were 0.5 eV off for Schottky and Frenkel pairs, nearly all in halides, and a like calculation of neutral oxygen vacancies was 0.8 eV off."}, "notes": ["Charges from +1 to −1 were calculated, in a supercell of 96 atoms whose images lie 9.9 Å apart. There, at one mean-value k-point, away from Γ, VASP relaxed seven defect structures with PBEsol, and then, with r²SCAN, the best at each charge that the defect held. A relaxation stops, often at its first step in the second functional, once it is predicted to gain under 4 meV more in the first or 8 meV in the second, and that gain is counted. One that runs out of steps may have up to 50 meV left. The size correction (after Kumagai and Oba) uses a static permittivity of 7.4 to 10.7 by axis.", "The remaining notes are on the crystal's structure and ground state.", "r²SCAN binds monovalent Cu in oxides too weakly against divalent Cu and the metal, by about 0.1 eV for each Cu atom in our test against measurement. So it makes Cu₂O unstable against CuO and Cu, though the real one is stable.", "r²SCAN puts Cu's and Ag's filled d levels too high, so such a compound's gap is typically 0.8 to 1.5 eV too narrow, and can close."], "caution": "Some of these results are doubtful; see the notes after them.", "values": {"host_band_gap_eV": 2.34, "stable_charges": [0, -1], "transition_levels": [{"charges": "0/-1", "above_valence_band_eV": 0.09, "below_conduction_band_eV": 2.25, "kind": "probably a shallow acceptor"}], "formation_energy_with_fermi_level_at_valence_band_top_eV": {"0": 1.61, "-1": 1.7}, "formation_energy_with_fermi_level_in_mid_gap_eV": 0.53, "growth_for_these_energies": {"favours_the_defect": "most", "chemical_potentials_from_elements_at_0_K_eV": {"Cu": -0.44}, "in_equilibrium_with": ["the phases into which the crystal would decompose, in its place", "elemental Ag", "O₂ gas at 1000 K and 1 bar", "solid Al₂O₃ from the Materials Project"]}, "opposite_growth": {"chemical_potentials_from_elements_at_0_K_eV": {"Cu": -0.22}, "in_equilibrium_with": ["the phases into which the crystal would decompose, in its place", "elemental Ag", "solid CuAlO₂ from the Materials Project"], "adds_to_formation_energy_eV": 0.22}, "unpaired_electrons": {"0": 1, "-1": 0}}, "structure": {"cell": {"a": 2.864, "c": 11.775}, "sites": [["Ag", "1a", 0, 0, 0], ["Cu", "1d", "1/3", "2/3", 0.5], ["Al", "2i", "2/3", "1/3", 0.2606], ["O", "2g", 0, 0, 0.1794], ["O", "2h", "1/3", "2/3", 0.3421]], "relaxed_in": "r²SCAN", "starting_structure": "a calculated one from the Open Quantum Materials Database"}, "ground_state": {"method": "r²SCAN", "program": "our DFT code", "energy_above_hull_meV_per_atom": 27, "magnetic_order": "none"}, "notes_on_the_results": {"notes": ["Aligned by the mean electrostatic potential, HSE06's valence-band top lies 0.83 eV below r²SCAN's, and its conduction-band bottom 0.20 eV above r²SCAN's, whose gap is 1.31 eV with the supercell's settings. Unless it is said below, a deep level stays put while those edges move, so its depth changes by that edge's shift.", "At a charge of 0 the hole has a wide orbital made of the band's own states, so that hole's energy is counted from the valence-band top, and moves with it from r²SCAN to HSE06.", "At a charge of −1, its 2 nearest O (at first 1.86 Å away) move about 0.05 Å outwards. At a charge of 0, with one unpaired electron and 85% of the atoms' spin on eight Cu, its 2 nearest O (at first 1.86 Å away) move by under 0.05 Å on average.", "These energies put the crystal 27 meV per atom above its competing phases of other formulas, which is within the functional's error, so it is taken as level with them, which narrows the chemical potentials' range or fixes them.", "With the Fermi level at the valence-band top, the formation energy is 2.38 eV at a charge of +1. By these runs that charge is never stable, and in a larger cell the defect may not keep it.", "O₂ is taken as no richer than at 1000 K and 1 bar, and all else is at 0 K. With the Fermi level less than 0.64 eV below the conduction-band bottom its energy is below zero, so it would form until it had pushed the Fermi level back.", "The level (0/−1) is probably shallow, since nearly all of its depth is the correction for the cell's size."]}, "run_times": {"this_property": ["Our DFT code, r²SCAN single point (8 atoms, 128 k-points): 7 s on 4 vCPUs (AMD EPYC).", "Our DFT code, HSE06 single point with band energies (8 atoms, 300 k-points, bands at 4 k-points): 55 s on 16 vCPUs (AMD EPYC).", "Our DFT code, r²SCAN single point with band energies (8 atoms, 300 k-points, bands at 4 k-points): 6 s on 4 vCPUs (AMD EPYC).", "Our DFT code, r²SCAN DFPT Γ-point phonons, permittivity and Born charges with their ground state (8 atoms, 300 k-points, further k-points of its own for the field's response): 18 s on 16 vCPUs (AMD EPYC).", "pydefect, finite-size charge corrections, 7 runs: 2 to 3 s each on 4 vCPUs (AMD EPYC), summing to 19 s.", "Its runs, timed or not, include those on the perfect crystal, and any on an element, but not those behind its hull of competing phases."]}}